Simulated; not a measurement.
{"formula": "Hf2AuZn2", "space_group": "P4/mbm", "property": "Bader charges", "method": {"name": "r²SCAN, with Bader's analysis of the density", "program": "our DFT code", "known_error": "In our tests on over 100 crystals, our DFT code's and VASP's mean charges of an element differed by 0.01 e in the median, and by about 0.3 e at most, in perchlorates, where our DFT code's match a calculation with all the electrons."}, "notes": ["A Bader charge is not an oxidation state: in a salt it's usually smaller, and in an alloy it also counts how the atoms share the space.", "Our own script averages the atoms' charges, and gives any maximum of the density on a bond between two like atoms of a non-metal or metalloid to those atoms.", "Electrons between the atoms, as in an electride, count as an atom's unless the density has a maximum there.", "The values leave out spin–orbit coupling."], "structure": {"cell": {"a": 6.639, "c": 3.969}, "sites": [["Hf", "4g", 0.1697, 0.6697, 0], ["Au", "2b", 0, 0, 0.5], ["Zn", "4h", 0.3704, 0.8704, 0.5]], "relaxed_in": "r²SCAN", "starting_structure": "a calculated one from the Alexandria database"}, "values": {"mean_charges_e": {"Hf": 1.5, "Au": -1.47, "Zn": -0.76}, "mean_basin_volumes_Å3": {"Hf": 15.3, "Au": 24.9, "Zn": 16.0}}, "ground_state": {"method": "r²SCAN", "program": "our DFT code", "energy_above_hull_meV_per_atom": 29, "magnetic_order": "none"}, "run_times": {"this_property": ["Our DFT code, r²SCAN single point with Bader charges (10 atoms, 504 k-points): 38 s on 4 vCPUs (AMD EPYC)."]}}